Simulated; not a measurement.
{"formula": "NbFe4Ni15", "space_group": "P4/mmm", "property": "Bader charges", "method": {"name": "r²SCAN, with Bader's analysis of the density", "program": "our DFT code", "known_error": "In our tests on over 100 crystals, our DFT code's and VASP's mean charges of an element differed by 0.01 e in the median, and by about 0.3 e at most, in perchlorates, where our DFT code's match a calculation with all the electrons."}, "notes": ["Sites are numbered by element in the order of the structure's list, and are given only where an element's atoms differ by 0.05 e or more.", "A Bader charge is not an oxidation state: in a salt it's usually smaller, and in an alloy it also counts how the atoms share the space.", "Our own script averages the atoms' charges, and gives any maximum of the density on a bond between two like atoms of a non-metal or metalloid to those atoms.", "Electrons between the atoms, as in an electride, count as an atom's unless the density has a maximum there.", "The remaining notes are on the crystal's structure and ground state.", "r²SCAN puts the magnetic metals Cr, Fe and Co too low in energy beside many of their compounds, so one that has been made can seem unstable, most of all where that element is among its competing phases.", "r²SCAN can give a metal moments that are too large, or that the real one lacks, and can choose the wrong order."], "caution": "The crystal's structure or ground state is in some doubt; see the notes after the results.", "structure": {"cell": {"a": 3.546, "c": 17.663}, "sites": [["Nb", "1a", 0, 0, 0], ["Fe", "2g", 0, 0, 0.206], ["Fe", "2g", 0, 0, 0.4016], ["Ni", "1c", 0.5, 0.5, 0], ["Ni", "2e", 0, 0.5, 0.5], ["Ni", "2h", 0.5, 0.5, 0.2036], ["Ni", "2h", 0.5, 0.5, 0.4014], ["Ni", "4i", 0, 0.5, 0.105], ["Ni", "4i", 0, 0.5, 0.3029]], "relaxed_in": "r²SCAN", "starting_structure": "a calculated one from the Alexandria database"}, "values": {"mean_charges_e": {"Nb": 1.27, "Fe": 0.53, "Ni": -0.23}, "charges_of_unlike_sites_e": {"Ni1": -0.45, "Ni2": -0.18, "Ni3": -0.17, "Ni4": -0.17, "Ni5": -0.29, "Ni6": -0.18}, "mean_basin_volumes_Å3": {"Nb": 11.9, "Fe": 10.2, "Ni": 11.3}}, "ground_state": {"method": "r²SCAN", "program": "our DFT code", "energy_above_hull_meV_per_atom": 19, "magnetic_order": "antiferromagnetic", "kind_of_order_is_decided_in_this_method": false}, "notes_on_the_results": {"notes": ["The remaining notes are on the crystal's structure and ground state.", "The magnetic order is undecided, since the lowest states are too close to rank with confidence."]}, "run_times": {"this_property": ["Our DFT code, r²SCAN single point with Bader charges (40 atoms, 484 k-points, spin-polarised): 11 min on 16 vCPUs (Intel Xeon)."]}}